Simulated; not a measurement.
{"formula": "Sr2MgPd3Sn4", "space_group": "P-4m2", "property": "optical response and colour of a metal", "method": {"name": "r²SCAN", "program": "dft", "known_error": "In our tests on 21 metals, its reflectance near 633 nm missed the measured one by 4 percentage points in the median, but by 19 to 28 in copper, TiN and AuAl₂, and in an earlier test by 38 in VN."}, "notes": ["The spectrum is that of independent particles, without local fields or spin–orbit coupling. The free electrons' damping isn't calculated, but taken as 0.1 eV. The transitions between bands are smeared by 0.1 eV, and their lifetimes, which would smooth peaks and dips, are left out.", "A reflectance is a flat surface's at normal incidence, and the colour is that of its mirror reflection in daylight. They and ε are means over polarisations. The film is free-standing and has that mean ε, and the sunlight is AM1.5G. The sphere is far smaller than the wavelength, and a value for a range is a mean over photon energy. The dip is the lowest clear local minimum from 390 to 750 nm, and its place is only rough.", "The lowest plasmon is taken as the first energy at which ε₁ rises through zero with an ε₂ under 2, or under 5 if that zero is sharp. The strongest peak of energy loss can lie far higher. Over 8 eV ε₁ often grazes zero, so the plasmon can be many eV wide, and another zero could have counted. Its energy hasn't been tested against measurement."], "structure": {"cell": {"a": 4.588, "c": 11.416}, "sites": [["Sr", "2g", 0, 0.5, 0.2527], ["Mg", "1a", 0, 0, 0], ["Pd", "1b", 0.5, 0.5, 0], ["Pd", "2g", 0, 0.5, 0.6254], ["Sn", "1c", 0.5, 0.5, 0.5], ["Sn", "1d", 0, 0, 0.5], ["Sn", "2g", 0, 0.5, 0.8595]], "relaxed_in": "r²SCAN", "starting_structure": "a calculated one from the Alexandria database"}, "values": {"unscreened_plasma_energy_of_free_electrons_eV": 4.85, "least_unscreened_plasma_energy_over_polarisations_eV": 3.92, "polarisation_of_plasmon_and_onset": "across c", "lowest_plasmon_eV": 11.99, "interband_onset_eV": null, "reflectance_percent": {"450 nm": 27, "550 nm": 58, "633 nm": 67, "650 nm": 68}, "permittivity_at_633_nm": {"ε1": -9.0, "ε2": 8.5}, "dip_in_reflectance": {"wavelength_nm": 440, "reflectance_percent": 26}, "interband_ε2": {"0.5 eV": 64, "0.75 eV": 35, "1 eV": 25, "1.25 eV": 19, "1.5 eV": 17, "2 eV": 7.7, "3 eV": 6.6, "5 eV": 5.5}, "plasmonic_quality_−ε1/ε2_at_633_nm": 1.1, "colour_CIELAB": {"L*": 81, "a*": -3, "b*": 29, "C*": 30}, "sunlight_absorbed_by_an_opaque_piece_percent": 36, "daylight_through_a_10_nm_film_percent": 50, "width_of_hyperbolic_range_eV": 0.0, "absorption_of_a_small_sphere_in_water_um2_per_um3": {"400 to 700 nm": 33, "700 to 1350 nm": 5.6}, "mean_interband_ε2_from_800_to_2500_nm": 29}, "ground_state": {"method": "r²SCAN", "program": "dft", "energy_above_hull_meV_per_atom": 47, "magnetic_order": "none"}, "notes_on_the_results": {"notes": ["The free electrons' plasma energy is 4.85 eV (5.2 across c and 3.9 along c). The plasmon is given for light polarised across c, where the crystal conducts best. That polarisation's ε₁ first rises through zero at 2.75 eV, but with an ε₂ of 5.7 that is too damped to count as a plasmon. The lowest zero that is sharp, or has little loss, is the plasmon at 11.99 eV. By axis, the lowest plasmons are: none under 8 eV (a zero at 2.75 eV is too damped) across c and 2.69 eV along c.", "Up to 8 eV, the mean ε₂ of the transitions between bands has a local peak of 8.9 at 3.8 eV. For light polarised across c, the ε₂ of the transitions between bands is already over 1 at 0.3 eV, the lowest energy that is looked at, so no onset is given. A clear window, in which it stays under 1 just above the plasmon, is looked for only where the plasmon lies under 5 eV.", "At 633 nm, depending on the polarisation, it reflects 65% across c and 71% along c, a contrast of 5 points by the unrounded values.", "Between 0.5 and 5 eV, a small sphere of it in water absorbs with its most prominent peak at 2.50 eV, where its cross-section for each volume is 57 μm² per μm³ and ε is −3.0 + 3.0i for the polarisation that absorbs most. By 5 eV that cross-section has risen further, to 83. The sphere's plasmon needs ε₁ near −3.5 and a small ε₂.", "From 3.86 eV to 4.13 eV, ε₁ is negative for one polarisation and positive for another. But to count as hyperbolic it has to be larger in size than ε₂ in both, and no such range is 0.05 eV wide. Within that stretch it comes nearest at 4.02 eV, where ε is −0.43 + 8.1i across c and 0.50 + 9.5i along c."]}, "run_times": {"this_property": ["r²SCAN single point with independent-particle optics (10 atoms, 256 k-points, 128-point k-mesh for the optics, 166 bands, k·p interpolation between the k-points): 2.3 min on 4 vCPUs (AMD EPYC)."]}}